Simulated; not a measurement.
{"fragment": "Si3H8", "formula": "Si3H8", "covered_by": "Cl*, 12 in the cell, or 7.6 a nm²", "face": "MnP-type RhSi(011)", "about": "Part of a network of reactions for the thermal atomic layer deposition of RhSi on itself. The slab was cut from the crystal at rev-vdW-DF2's lattice (a = 5.570, b = 3.107, c = 6.393 Å), and is 7.0 Å thick, with its lowest 50% of atoms held and Si outermost. In rev-vdW-DF2 it had the lowest surface energy of 38 endings of 9 low-index faces that aren't polar, each in its smallest cell, at chemical potentials midway between those of the film's equilibria with its two neighbouring solids. In rev-vdW-DF2's tests of this slab with Cl, CO and an adatom, a finer k-mesh than the energies' moved an energy of adsorption by up to 0.02 eV (1.2%), and more held layers by 0.05 eV (3.8%), where the percentages are of those energies' mean size. The film is taken to be this form of the crystal, though it may grow in another, or be amorphous.", "method": "Plane-wave PAW DFT in our DFT code. rev-vdW-DF2 made the structures and vibrations, from starts that learned potentials proposed, and r²SCAN+rVV10, optB88-vdW and RPBE are single points on those structures. optB88-vdW is close kin to rev-vdW-DF2, so their agreement shows little. RPBE has no dispersion, so it binds large fragments too weakly, to the slab and to each other. A star marks what is adsorbed. Energies are electronic, with no zero-point energy unless they say so. PET-MAD ran with D3 dispersion. The slab is Rh48Si48, with its lowest 48 atoms held, in a cell of 1.58 nm² by 27.5 Å, with a dipole correction. Its k-mesh is 2×2 shifted for structures and 2×2 shifted for energies, which are extrapolated from a Gaussian smearing of 0.2 eV. Each energy had a search for lower electronic states. rev-vdW-DF2's also tested for a magnet, and the other methods have spin only where it found one. In a bond or a structure the slab's atoms are marked (s) and the layer's (l), and z is from the slab's highest atom under the layer alone. Atoms count as bonded within 1.22 times the sum of their covalent radii plus 0.1 Å, and hollows of different stacking aren't told apart. Wavenumbers are with the slab held still, so by the reduced mass the stretch of a bond to one of its atoms is too low, by up to about half where that atom is much the lighter. The layer is held still too, so the stretch of a heavy atom's bond to one of its light atoms can be several times too low. The layer's copies are spectators, and whatever the equation names is added to them. Every structure has that same count, which stay whole on the slab but are arranged anew, and its energy is taken against the layer alone, as its own search arranged it, which needn't be the lowest way. What is added can squeeze the spectators into the rest of a small cell, which can cost more than on a wide face at this coverage. Only a metal atom that is added, bare or in a complex, may bond to spectators, and not if one of its ligands is their like. Any other bond to one counts as another species, and so as another step. Whether such a layer would form, or last at a process's temperature, isn't tested here.", "the_layer_alone_in_rev-vdW-DF2": {"copies_by_their_bonds": {"Cl to 1 Si": 8, "Cl to 2 Rh": 4}}, "known_errors": ["Against 9 binding energies of H, O and small molecules on Ru, Rh and Ir, derived from measurements, the mean absolute error was 0.33 eV (29% of the mean size) in rev-vdW-DF2, 0.49 (43%) in r²SCAN+rVV10, 0.33 (29%) in optB88-vdW and 0.29 (25%) in RPBE. In rev-vdW-DF2, all of them were too strong. RPBE's error is mostly that of NH₃ and two alkanes, which it binds too weakly or not at all. In rev-vdW-DF2, 7 differences between them of over 0.2 eV (0.61 on average) were 25% off, and 100% had the right sign. So rev-vdW-DF2 missed our pass mark (0.2 eV and 25%, with differences under 50% off and 85% right in sign). Trends between faces are barely tested. No measured case had a halogen, a precursor or a large ligand, or was on Mo or a compound.", "That check is of clean faces. Among spectators only two values were checked, water's binding among O on Ru and CO's barrier to burning among O on Rh (with 0.44 of a layer, against the measured 0.5), and the mean absolute error was 0.18 eV (20% of the mean size) in rev-vdW-DF2, 0.33 (37%) in r²SCAN+rVV10, 0.18 (21%) in optB88-vdW and 0.27 (30%) in RPBE. These are too few for a pass.", "A lower arrangement may exist. A fragment that is no step's reactant has seldom had such a start.", "Of 161 random states and tops on covered faces, a search twice as long from another seed found one lower by over 0.1 eV for 29 (18%), by 1.12 eV at most, and only a higher one for 25. It found one for 1 of the 2 that had none.", "In 14 random cases with no spin in the narrower cells, VASP's r²SCAN+rVV10 gave the saddles' heights over their two ends within 0.008 eV of this program's on average (1.0% of their mean size), and 0.04 eV at worst."], "search": "The learned potential PET-MAD relaxed 56 starts, and then 48 changes to the lowest. The starts brought the free molecule down onto the layer or into a hole in it, or took its poses from the clean face, so a lower form may lie behind a barrier. Some were set aside, as it broke up (1 start). Another learned potential relaxed the lowest again. DFT relaxed 5 of the proposed structures.", "reaction": "Si3H8(g) → Si3H8*", "its_energy_eV": {"covered": {"rev-vdW-DF2": -0.37, "r²SCAN+rVV10": -0.37, "optB88-vdW": -0.51, "RPBE": 0.2, "range": "0.71 eV, 196% of their mean size (0.14 eV without RPBE)", "signs": "differ, but only by RPBE's"}, "clean": {"rev-vdW-DF2": -1.11, "r²SCAN+rVV10": -1.34, "optB88-vdW": -0.88, "RPBE": 0.18}}, "rise_from_the_clean_face_eV": {"rev-vdW-DF2": 0.74, "r²SCAN+rVV10": 0.98, "optB88-vdW": 0.36, "RPBE": 0.03, "range": "0.95 eV, 180% of their mean size (0.62 eV without RPBE)", "signs": "too near zero to tell"}, "entrance": "PET-MAD pressed the molecule through the layer onto the slab and lifted it off in several ways, and DFT relaxed only the highest point of the lowest one or two, with the height of its centre held and springs that keep its bonds from stretching far, which can raise it. A point whose layer then moved by over 0.8 Å is passed over, so the easiest way in may be lower. It lay 1.8 Å from the slab, and at -0.25 eV against the free molecule in rev-vdW-DF2. So no clear barrier over the gas was seen, but the potential may hide one further in. The layer moved by up to 0.3 Å in that relaxation, so a point further in may lie higher.", "in_rev-vdW-DF2": {"bonded": "it lies clear of the slab", "bonded_on_the_clean_face": "Si to 1 Rh and 1 Si; H to 1 Rh (×2); H to 1 Si (×2); Si to 1 Rh", "bonds_to_the_slab_Å": "none, and the nearest contact is 4.24 Å", "own_bonds_Å": {"Si1–H2": 1.49, "Si1–H3": 1.49, "Si1–H4": 1.5, "Si1–Si5": 2.35, "Si5–H6": 1.5, "Si5–H7": 1.5, "Si5–Si8": 2.35, "Si8–H9": 1.49, "Si8–H10": 1.49, "Si8–H11": 1.5}, "bader_charge_e": 0.02, "bader_charges_e": {"Si1": 1.94, "Si5": 1.28, "Si8": 1.93}, "work_function_eV": {"the_layer_alone": 6.03, "with_it": 6.05}, "wavenumbers_cm-1": "24 33 39 50 59 73 98 116 124 311 374 408 417 450 545 571 682 687 841 857 896 913 916 919 924 2124 2140 2140 2144 2153 2154 2158 2160", "to_the_nearest_spectators_Å": ["H7–Cl(l) 3.04", "H9–Cl(l) 3.13", "H2–Cl(l) 3.16"], "structure_Å": "Si1 0.00 0.00 4.79; H2 -1.33 0.55 4.41; H3 1.03 0.52 3.84; H4 0.34 0.48 6.17; Si5 -0.03 -2.35 4.78; H6 -1.11 -2.82 5.69; H7 -0.33 -2.86 3.41; Si8 2.02 -3.21 5.53; H9 3.16 -2.63 4.75; H10 2.21 -2.87 6.97; H11 2.06 -4.70 5.38; Cl(l) -1.83 -4.16 1.11; Cl(l) 3.33 -1.06 2.05; Cl(l) -2.06 2.44 1.98"}, "notes": ["Si3H8* is bound differently on the clean face (Si to 1 Rh and 1 Si; H to 1 Rh (×2); H to 1 Si (×2); Si to 1 Rh), so the two faces' values are of unlike states."], "doubts": ["Some of these results are doubtful; see the notes after them."], "notes_on_the_results": {"doubts": ["In rev-vdW-DF2 1 of 5 starts of Si3H8* didn't stay as they were. The lowest of those became SiH3SiHSiH3* + H*, 0.03 eV above the given state, which may be short-lived.", "In rev-vdW-DF2 3 of 5 starts of Si3H8* on the clean face didn't stay as they were. The lowest of those became SiH3SiHSiH3* + H*, 0.37 eV below the given state, which may be short-lived.", "On PET-MAD 14 of 48 starts of Si3H8* on the clean face broke up, so it may split as it lands. Its state is only the lowest that stayed whole."]}, "run_times": ["a search for a fragment's layers with the learned potential PET-MAD (116 atoms): 2,883 s on 16 vCPUs (AMD EPYC).", "anneals by molecular dynamics, and relaxations with a learned potential, and not DFT (108 atoms): 26 s on one shared H100.", "relaxations with a learned potential, and not DFT, 2 runs (108 to 119 atoms): 1 to 2 s each on one shared H100.", "rev-vdW-DF2 relaxation of a slab in our DFT code, 9 runs (108 to 119 atoms): 94 to 364 s each on 16 vCPUs (AMD EPYC, Intel Xeon).", "rev-vdW-DF2 single point on a slab in our DFT code, with a search for lower electronic states, 5 runs (108 to 119 atoms): 49 to 438 s each on 16 vCPUs (AMD EPYC).", "a search for a fragment's poses with the learned potential PET-MAD (107 atoms): 366 s on 16 vCPUs (AMD EPYC).", "a search for a fragment's poses among spectators with the learned potential PET-MAD (119 atoms): 805 s on 16 vCPUs (Intel Xeon).", "r²SCAN+rVV10 single point on a slab in our DFT code, with a search for lower electronic states, 3 runs (108 to 119 atoms): 192 to 371 s each on 16 vCPUs (AMD EPYC, Intel Xeon).", "optB88-vdW single point on a slab in our DFT code, with a search for lower electronic states, 3 runs (108 to 119 atoms): 38 to 42 s each on 16 vCPUs (AMD EPYC).", "RPBE single point on a slab in our DFT code, with a search for lower electronic states, 3 runs (108 to 119 atoms): 44 to 82 s each on 16 vCPUs (Intel Xeon).", "rev-vdW-DF2 force constants of an adsorbate by finite differences in our DFT code, 2 runs (119 atoms): 490 to 972 s each on 16 vCPUs (AMD EPYC, Intel Xeon).", "rev-vdW-DF2 relaxation with a molecule's height held in our DFT code, with the learned potential PET-MAD choosing the steps (119 atoms): 350 s on 16 vCPUs (AMD EPYC)."]}